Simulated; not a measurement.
{"formula": "Ag5F7", "space_group": "P-1", "property": "lattice thermal conductivity", "of": {"temperature_K": 300}, "method": {"name": "harmonic phonons by finite displacements in r²SCAN", "program": "Our DFT code for the forces and phonopy 4.13 for the interpolation, with our own scripts for the force constants and sums", "known_error": "In our tests of r²SCAN, 11 of 136 crystals with a measured structure had an imaginary mode, and in 7 crystals whose lowest mode was at 20i to 73i cm⁻¹, VASP's lay within 9 cm⁻¹ of it."}, "notes": ["The remaining notes are on the crystal's structure and ground state.", "r²SCAN can choose the wrong magnetic order, or give one to a crystal that really has none."], "caution": "Some of these results are doubtful; see the notes after them.", "structure": {"cell": {"a": 3.348, "b": 5.68, "c": 9.579, "alpha": 104.77, "beta": 92.27, "gamma": 100.23}, "sites": [["Ag", "1a", 0, 0, 0], ["Ag", "2i", 0.14, 0.2248, 0.417], ["Ag", "2i", 0.3426, 0.5983, 0.1935], ["F", "1f", 0.5, 0, 0.5], ["F", "2i", -0.0376, 0.9387, 0.2097], ["F", "2i", 0.209, 0.4997, 0.6362], ["F", "2i", 0.2943, 0.6917, 0.9497]], "relaxed_in": "r²SCAN", "starting_structure": "a calculated one from the Alexandria database"}, "values": {"conductivity_W_per_m_K": null}, "ground_state": {"method": "r²SCAN", "program": "our DFT code", "energy_above_hull_meV_per_atom": 2, "magnetic_order": "antiferromagnetic"}, "notes_on_the_results": {"notes": ["No conductivity was calculated, since the Boltzmann equation needs every phonon to be real.", "With so small a gap the electrons are smeared by 0.15 eV, as a metal's are, which can put some of them across it.", "There are imaginary modes at 4 of the 8 wavevectors that were calculated. The lowest calculated mode is 54i cm⁻¹ at Γ. It has 64% of its kinetic energy on F and 36% on Ag. F moves furthest. So the crystal would distort at 0 K, unless zero-point motion prevents it. Heat can make such a structure stable, which harmonic phonons can't show.", "The remaining notes are on the crystal's structure and ground state.", "Without a U, the gap in r²SCAN of a compound with moments on an open d shell can be several times too narrow."]}, "run_times": {"this_property": ["Our DFT code, r²SCAN single point, 255 runs (spin-polarised): from 47 s (24 atoms, 192 k-points) to 7.6 min (48 atoms, 270 k-points) on 16 vCPUs, summing to 11 h.", "Our DFT code, r²SCAN single point, 44 runs (48 atoms, 270 k-points, spin-polarised): 2.2 to 6.0 min each on 32 vCPUs (AMD EPYC), summing to 3.4 h.", "phonopy, phonon spectrum and thermal properties from given force constants (12 atoms): 2 s on 4 vCPUs (AMD EPYC).", "phonopy, phonon density of states from given force constants (12 atoms): 1 s on 4 vCPUs (AMD EPYC).", "Together these used 281 vCPU-hours."]}}